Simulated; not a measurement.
{"formula": "LuVO4", "space_group": "I4_1/a", "property": "point defect", "of": {"defect": "Cr on Lu's site"}, "method": {"name": "r²SCAN supercell at one k-point, searched from several starting structures in PBEsol, corrected for its size, and set against HSE06's band edges", "program": "VASP 6.6.1, with our DFT code for the band edges and the permittivity, and pydefect 0.10.1 for the correction", "known_error": "Twenty-nine levels of Ti to Cu, nearly all in tetrahedral semiconductors, were 0.2 eV from measured ones on average, but both in gaps of over 3.5 eV were 0.8 too high; formation energies were 0.5 eV off for Schottky and Frenkel pairs, nearly all in halides, and a like calculation of neutral oxygen vacancies was 0.8 eV off."}, "notes": ["Charges from +3 to −3 were calculated, in a supercell of 60 atoms whose images lie 9.6 Å apart. There, at one mean-value k-point, away from Γ, VASP relaxed 45 defect structures with PBEsol, and then, with r²SCAN, the best at each charge that the defect held. A relaxation stops, often at its first step in the second functional, once it is predicted to gain under 4 meV more in the first or 8 meV in the second, and that gain is counted. One that runs out of steps may have up to 50 meV left. The size correction (after Kumagai and Oba) uses a static permittivity of 12.2 to 17.7 by axis.", "The remaining notes are on the crystal's structure and ground state.", "A real form can lie above another if it is made at high pressure or temperature. DFT can also misrank two forms, as r²SCAN puts rutile above anatase, and hcp Co above bcc.", "In our tests on thirteen oxides of pentavalent V, the gap in r²SCAN was from 13% narrower than the measured one to 30% wider, and more often wider."], "caution": "Some of these results are doubtful; see the notes after them.", "structure": {"origin_choice": 2, "cell": {"a": 4.97, "c": 10.991}, "sites": [["Lu", "4a", 0, 0.25, 0.125], ["V", "4b", 0, 0.25, 0.625], ["O", "16f", 0.1502, 0.006, 0.2938]], "relaxed_in": "r²SCAN", "starting_structure": "a calculated one from the Materials Project"}, "values": {"host_band_gap_eV": 4.17, "stable_charges": [3, 2, 1, 0, -1, -3], "transition_levels": [{"charges": "+3/+2", "above_valence_band_eV": 0.69, "below_conduction_band_eV": 3.49}, {"charges": "+2/+1", "above_valence_band_eV": 0.83, "below_conduction_band_eV": 3.35}, {"charges": "+1/0", "above_valence_band_eV": 0.97, "below_conduction_band_eV": 3.21}, {"charges": "0/-1", "above_valence_band_eV": 3.38, "below_conduction_band_eV": 0.79}, {"charges": "-1/-3", "above_valence_band_eV": 3.94, "below_conduction_band_eV": 0.23}], "formation_energy_with_fermi_level_at_valence_band_top_eV": {"+3": -0.97, "+2": -0.29, "+1": 0.54, "0": 1.51, "-1": 4.89, "-2": 9.17, "-3": 12.78}, "formation_energy_with_fermi_level_in_mid_gap_eV": 1.51, "growth_for_these_energies": {"favours_the_defect": "most", "chemical_potentials_from_elements_at_0_K_eV": {"Cr": -4.44, "Lu": -8.8}, "in_equilibrium_with": ["solid CrVO₄ from the Materials Project"]}, "unpaired_electrons": {"+3": 0, "+2": 1, "+1": 2, "0": 3, "-1": 4, "-3": 4}, "capture_of_a_carrier": {"charge_before": 1, "captures": "electron", "zero_phonon_line_eV": 3.21, "relaxation_energy_eV": 1.1, "mean_phonon_energy_meV": 54, "huang_rhys_factor": 20.2, "classical_barrier_to_nonradiative_capture_eV": 1.01, "emission_peak_if_radiative_eV": 2.11, "emission_width_at_300_K_eV": 0.65}}, "ground_state": {"method": "r²SCAN", "program": "our DFT code", "energy_above_hull_meV_per_atom": 21, "magnetic_order": "none"}, "notes_on_the_results": {"notes": ["Aligned by the mean electrostatic potential, HSE06's valence-band top lies 0.71 eV below r²SCAN's, and its conduction-band bottom 0.56 eV above r²SCAN's, whose gap is 2.91 eV with the supercell's settings. Unless it is said below, a deep level stays put while those edges move, so its depth changes by that edge's shift.", "The level (−1/−3) takes more than one electron at once (negative U), and there the charge −2 lies 0.33 eV higher. At a charge of −3 the electron has a wide orbital made of the band's own states, so that electron's energy is counted from the conduction-band bottom, and moves with it from r²SCAN to HSE06.", "At a charge of +3, it has 5 O at 1.63 to 1.97 Å, where Lu had 8 O at 2.30 to 2.34 Å (of which 3 O are now 3.16 to 3.19 Å away), and lies 0.9 Å off the site, and one O atom has moved 0.7 Å towards the defect's site. At a charge of +2, with one unpaired electron and 73% of the atoms' spin on one Cr, it has 6 O at 1.74 to 2.01 Å, where Lu had 8 O at 2.30 to 2.34 Å (of which 2 O are now 2.87 Å away), and lies 0.4 Å off the site, and 2 O atoms have moved 0.7 to 0.8 Å towards the defect's site. At a charge of +1, with two unpaired electrons and 83% of the atoms' spin on one Cr, it has 7 O at 1.91 to 2.24 Å, where Lu had 8 O at 2.30 to 2.34 Å (of which 1 O is now 2.76 Å away), and lies 0.3 Å off the site. At a charge of 0, with three unpaired electrons and 92% of the atoms' spin on one Cr, it has 6 O at 1.92 to 2.38 Å, where Lu had 8 O at 2.30 to 2.34 Å (of which 2 O are now 2.87 Å away), and lies 0.5 Å off the site. At a charge of −1, with four unpaired electrons and 75% of the atoms' spin on one Cr, it has 5 O at 2.00 to 2.18 Å, where Lu had 8 O at 2.30 to 2.34 Å (of which 3 O are now 2.59 to 2.80 Å away), and lies 0.4 Å off the site.", "At a charge of +1 the defect can capture an electron from the conduction-band bottom, which frees 3.21 eV. The atoms then move, by 3.8 amu^½ Å in mass-weighted distance, and give 1.10 eV to phonons, so the emission peaks at 2.11 eV. Of that relaxation, 0.26 eV is the correction for the cell's size, mostly for the ions' polarisation beyond it. The motion and its forces are only those within the cell. By the forces that set off that motion, the phonons' mean energy is 54 meV, and so the Huang–Rhys factor is 20. That makes the band 0.58 eV wide at half its height in the cold, and 0.65 eV at 300 K. The two states' parabolas cross 1.0 eV up, which is the classical barrier to capture without light. Any error in HSE06's gap passes into these energies. Stiff modes rule the phonons' mean energy, so the Huang–Rhys factor is a lower bound. This isn't the light of a transition within Cr's own d or f shells, which wasn't calculated. The electron is taken from its band's edge, though by this method it first traps itself in this crystal, by 0.50 eV, which would lower the zero-phonon line by as much. In our tests in GaN, this method's emission peaks were 0.15 to 0.9 eV too low.", "At a charge of +1 at least one starting structure didn't settle, or rearranged the whole cell, and is left out. Where Cr has a partly filled d or f shell, its levels are less sure, since r²SCAN misplaces such a shell. That near the conduction-band bottom, and at so high a charge, (−1/−3) may not lie in the gap at all, given the error of the correction for the cell's size.", "O₂ is taken as no richer than at 1000 K and 1 bar, and all else is at 0 K. With the Fermi level less than 0.32 eV above the valence-band top its energy is below zero, so it would form until it had pushed the Fermi level back.", "The level (+3/+2) lies inside r²SCAN's own valence band, and would leave the gap if it moved with that edge to HSE06's. By this method, the last electron at a charge of −3 is bound hardly more deeply, if at all, than one that traps itself in the perfect crystal, which gains 0.50 eV with its self-interaction avoided. So it may belong or pass to the host, and that charge may not be stable. The charges +2 and +1 are stable by 0.07 eV at most, which is within this method's error, so they may not all be stable. Its structure at a charge of −3 isn't described here, and may differ by bonds that are broken or made. Only the nearest neighbours are listed, so longer bonds may be left out. In such a compound of V, HSE06's gap may be too wide as well as too narrow, and the levels' depths err with it. The edges' error also passes into the formation energies of charged states, and of those with a shallow or localised carrier.", "The remaining notes are on the crystal's structure and ground state.", "The crystal's relaxation began in space group C2/c with 12 atoms in the primitive cell, and ended within 0.03 Å of the higher symmetry of space group I4_1/a.", "The crystal lies 21 meV per atom above another structure of this formula, a measured one (COD 9013518) in space group I4_1/amd."]}, "run_times": {"this_property": ["Our DFT code, r²SCAN single point (12 atoms, 75 k-points): 6 s on 4 vCPUs (AMD EPYC).", "Our DFT code, HSE06 single point with band energies (12 atoms, 75 k-points, bands at 2 k-points): 39 s on 16 vCPUs (AMD EPYC).", "Our DFT code, r²SCAN single point with band energies (12 atoms, 128 k-points, bands at 4 k-points): 9 s on 4 vCPUs (AMD EPYC).", "Our DFT code, r²SCAN DFPT Γ-point phonons, permittivity and Born charges with their ground state (12 atoms, 128 k-points, further k-points of its own for the field's response): 24 s on 16 vCPUs (AMD EPYC).", "pydefect, finite-size charge corrections, 46 runs: 2 to 4 s each on 4 vCPUs, summing to 2.0 min.", "Its runs, timed or not, include those on the perfect crystal, and any on an element, but not those behind its hull of competing phases."]}}